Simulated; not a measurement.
{"formula": "La6Ni6P17", "space_group": "I-43m", "property": "surface energy and work function", "of": {"face": "(2 1 1)", "terminations": ["2 P, with La at 0.22 Å beneath it as cut", "2 La, with Ni2P at 0.15 Å beneath it as cut"]}, "method": {"name": "r²SCAN on a slab", "program": "dft", "known_error": "In our r²SCAN tests, work functions were 0.2 eV too low on average and up to 0.7 (37 faces of 16 crystals), and five elements' mean surface energies within 21% of measurement; compounds' are untested."}, "notes": ["The slab has no spin, so any moment that Ni would take up at the face is left out.", "The surface stress is rough: in our test on one face of a metal, it went from 0.8 to 1.9 N/m with the mesh and the thickness.", "The cut breaks 15.7 La–P (2.95 to 3.22 Å), 9.4 La–Ni (3.33 Å), 3.1 Ni–P (2.21 Å) and 2.4 P–P (2.23 Å) bonds per nm², for the two new faces together.", "The slab's two sides differ, so its energy and stress are their means, and any pair of numbers is in the order of the terminations.", "The slab is bare and stoichiometric. A learned potential (PET-OMat) chose its cut and starting positions, from which r²SCAN relaxed it, with its middle held. A reconstruction may have been missed, and no other thickness was tried."], "values": {"mean_surface_energy_J_per_m2": 1.22, "work_function_eV": [3.71, 3.77], "mean_tensile_surface_stress_averaged_over_directions_N_per_m": 0.9, "outer_atoms_move_out_from_slab_middle_A": [{"P": -0.04}, {"La": -0.31}]}, "structure": {"cell": {"a": 10.195}, "sites": [["La", "12e", 0.2896, 0, 0], ["Ni", "12d", 0.25, 0.5, 0], ["P", "2a", 0, 0, 0], ["P", "8c", 0.2151, 0.2151, 0.2151], ["P", "24g", 0.1992, 0.1992, 0.4327]], "relaxed_in": "r²SCAN", "starting_structure": "a calculated one from the Materials Project", "slab": {"atoms": 87, "thickness_A": 12.5, "surface_cell": {"a": 8.83, "b": 14.42, "gamma": 90.0}}}, "ground_state": {"method": "r²SCAN", "program": "dft", "energy_above_hull_meV_per_atom": 0, "magnetic_order": "none"}, "notes_on_the_results": {"notes": ["Another cut of this face gives 1.21 J/m², as the mean of its two sides."]}, "run_times": {"this_property": ["The learned potential PET-OMat, first guess at the structure, which DFT may not use (29 atoms): 8 s on 4 vCPUs (AMD EPYC).", "The learned potential PET-OMat, screening and relaxations of candidate slabs, 4 runs: from 50 s (at most 112 atoms, 1 face) to 3.1 min (at most 200 atoms, 5 faces) on 16 vCPUs, summing to 6.1 min.", "r²SCAN relaxation in a fixed cell, 5 runs (cell with vacuum): from 1.7 min (58 atoms, 16 k-points, 6 steps) to 11 min (87 atoms, 15 k-points, 11 steps) on 16 vCPUs (Intel Xeon), summing to 28 min.", "r²SCAN single point, 8 runs: from 1.7 min (58 atoms, 36 k-points, cell with vacuum) to 6.1 min (87 atoms, 28 k-points, cell with vacuum) on 16 vCPUs (Intel Xeon), summing to 25 min.", "Together these used 16 vCPU-hours.", "These runs were for 5 cuts of its faces together."]}}